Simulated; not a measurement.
{"formula": "SnWO4", "space_group": "Pnna", "property": "large polarons", "method": {"name": "r²SCAN, by Fröhlich's model and Feynman's solution of it, from the band masses, the Born charges and the vibrations at Γ", "program": "dft", "known_error": "In our tests on six simple semiconductors and halides, the electrons' coupling lay within 20% of the value that follows from measurements in five (listed by Devreese, arXiv:cond-mat/0004497) and was half of it in CuCl (whose measured phonon we took from memory), and holes, edges of d or f bands and compounds of Pb, Bi or Po weren't tested."}, "notes": ["The values leave out spin–orbit coupling.", "The remaining notes are on the crystal's structure and ground state.", "The gap in r²SCAN is typically 20 to 30% too narrow, by our tests."], "caution": "Some of these results are doubtful; see the notes after them.", "structure": {"cell": {"a": 5.629, "b": 11.713, "c": 5.017}, "sites": [["Sn", "4c", 0.25, 0, 0.2132], ["W", "4d", 0.6616, 0.25, 0.25], ["O", "8e", 0.0965, 0.1049, 0.8988], ["O", "8e", 0.1311, 0.7036, 0.999]], "relaxed_in": "r²SCAN", "starting_structure": "a measured one from the Crystallography Open Database"}, "values": {"electron_frohlich_coupling": null, "electron_polaron_binding_meV": null, "electron_polaron_mass_m_e": null, "hole_frohlich_coupling": null, "hole_polaron_binding_meV": null, "hole_polaron_mass_m_e": null, "mean_longitudinal_polar_phonon_meV": null}, "ground_state": {"method": "r²SCAN", "program": "dft", "energy_above_hull_meV_per_atom": 2, "magnetic_order": "none"}, "notes_on_the_results": {"notes": ["A vibration at Γ is too near zero to tell whether the crystal would distort. It lies at 10i cm⁻¹, and its kinetic energy is 85% Sn and 12% O. The model can't be solved with that vibration. ε∞, which doesn't depend on the vibrations, is 6.40."]}, "run_times": {"this_property": ["r²SCAN DFPT Γ-point phonons, permittivity and Born charges with their ground state (24 atoms, 48 k-points, 256-point k-mesh for the field's response in a reduced basis): 7.1 min on 16 vCPUs (AMD EPYC).", "r²SCAN single point with band energies, 2 runs (24 atoms, 24 k-points): 15 s (bands at 56 k-points) and 24 s (bands at 106 k-points) on 16 vCPUs.", "r²SCAN single point with band energies (24 atoms, 24 k-points, bands at 1 k-point): 11 s on 4 vCPUs (AMD EPYC).", "Together these used 2.1 vCPU-hours."]}}